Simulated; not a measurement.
{"formula": "Tl3LaPu2S6", "space_group": "C2/m", "property": "effective masses", "method": {"name": "r²SCAN+rVV10 without spin–orbit coupling or phonons, as the bare bands' conductivity masses, averaged over each edge's carriers at 300 K", "program": "The DFT code and BoltzTraP2 26.3.1"}, "notes": ["A carrier's mass is the harmonic mean over directions.", "The distance to the next band is the least at one k-point, among the states within 0.1 eV of the edge.", "The moments are held in their order, which a real crystal may have lost at 300 K. Another order, even of nearly the same energy, can halve or double a heavy mass.", "Values are capped at 50 mₑ. A heavier mass is only rough, and the interpolation's noise can make it far too light.", "The magnetic cell is 4 times as large as the crystal's primitive cell. That folds the bands, so the next band can be the same one, brought from another wavevector.", "In reality an actinide's 5f bands are much changed by spin–orbit coupling and by correlation, which are left out, so the figures for any edge that is made of them are only a rough guide.", "The remaining notes are on the crystal's structure and ground state.", "A partly filled 5f shell has several states in r²SCAN, and a calculation can end in one that is up to 0.1 eV per atom above the lowest, with another gap and another ranking of the magnetic orders.", "r²SCAN puts the filled 5f levels of plutonium too high and the empty ones too low, so the real gap may be much wider than r²SCAN's. The ground state leaves out spin–orbit coupling, which may narrow or close its gap.", "r²SCAN+rVV10 can choose the wrong magnetic order, or give one to a crystal that really has none."], "caution": "Some of these results are doubtful; see the notes after them.", "values": {"electron_mass_mₑ": 29, "electron_masses_by_direction_mₑ": {"along b": 20, "at 5° from a": 22, "at 5° from the normal to the ab plane": "over 50"}, "electron_density_of_states_mass_mₑ": 15, "effective_density_of_conduction_states_at_300_K_per_cm3": 1.4e+21, "distance_to_the_next_conduction_band_of_its_spin_eV": 0.0, "hole_mass_mₑ": "over 50", "hole_masses_by_direction_mₑ": {"along a": "over 50", "along b": "over 50", "normal to the ab plane": "over 50"}, "hole_density_of_states_mass_mₑ": 20, "effective_density_of_valence_states_at_300_K_per_cm3": 2.3e+21, "distance_to_the_next_valence_band_of_its_spin_eV": 0.0}, "structure": {"cell": {"a": 7.212, "b": 12.459, "c": 7.739, "beta": 108.01}, "sites": [["Tl", "2a", 0, 0, 0], ["Tl", "4g", 0, 0.3343, 0], ["La", "2d", 0, 0.5, 0.5], ["Pu", "4h", 0, 0.1667, 0.5], ["S", "4i", 0.2255, 0, 0.702], ["S", "8j", 0.2394, 0.3289, 0.705]], "relaxed_in": "r²SCAN+rVV10", "starting_structure": "a calculated one from the Alexandria database"}, "ground_state": {"method": "r²SCAN+rVV10", "program": "dft", "energy_above_hull_meV_per_atom": 4, "magnetic_order": "antiferromagnetic"}, "notes_on_the_results": {"notes": ["Electrons: 20.0 mₑ along b, 21.7 at 5° from a and 110 at 5° from the normal to the ab plane, with a harmonic mean of 28.5. Their density-of-states mass, with all bands and valleys, is 14.8 mₑ. At the edge's own wavevector, the next band of its spin lies 0.04 eV higher. Among the states within 0.1 eV of the edge, that vertical distance falls to zero.", "Holes: 71 mₑ along a, 78 along b and 800 normal to the ab plane, with a harmonic mean of 110. Their density-of-states mass, with all bands and valleys, is 20.4 mₑ. At the edge's own wavevector, the next band of its spin lies 0.01 eV lower. Among the states within 0.1 eV of the edge, that vertical distance falls to zero.", "HSE06 puts a band edge in another valley, so the masses may differ from these.", "The gap of these bands, 0.93 eV, is well under HSE06's, 2.65, so their edges may be other states than the real ones, or have other shapes.", "The interpolation failed our checks on a uniform k-mesh of 48 points, so these masses are from one of 120, with any finer points near the band edges.", "The remaining notes are on the crystal's structure and ground state.", "The ground state's moments on plutonium are the spins alone, without the orbital moments that spin–orbit coupling brings. The real moments on plutonium, and their order, may be quite different, or they may vanish."], "on_the_method": {"known_error": "We have no test on magnets or on bands as narrow as its electrons' and holes', whose masses depend strongly on the functional, and whose real carriers often hop as small polarons."}}, "run_times": {"this_property": ["r²SCAN+rVV10 single point with band energies, 16 runs (48 atoms, 48 k-points, spin-polarised): from 9.9 min (bands at 1 k-point) to 56 min (bands at 160 k-points) on 16 vCPUs, summing to 7.0 h.", "BoltzTraP2, band interpolation and Boltzmann transport, 2 runs (48 atoms, 40 bands): 3 s (62 irreducible k-points) and 7 s (331 irreducible k-points) on 4 vCPUs.", "Together these used 113 vCPU-hours."]}}